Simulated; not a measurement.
{"formula": "Mg2AgZn", "space_group": "P4/mmm", "property": "relaxed structure and formation energy", "method": {"name": "r²SCAN", "program": "dft", "known_error": "On alloys and other crystals with few anions or none in our tests, it missed measured formation enthalpies by 0.05 eV per atom and volumes by 1.5% on average. Its competing phases and elements may have used any of our builds. Put on one zero, their energies agreed within 0.13 meV per atom in nine of ten, but about one magnetic run in fifty ended in another state."}, "notes": ["The hull is built from a list of measured and predicted phases of these elements, in the same method. Most of those were relaxed by a learned potential and then loosely by DFT, which in a few left the potential's cell as it was.", "In our tests the cohesive energies of 22 transition metals missed by 0.4 eV per atom on average, and a compound carries its elements' errors in proportion.", "The states at the Fermi level are averaged over about 0.1 eV.", "The formation energy is relative to hcp Mg, fcc Ag and hcp Zn."], "structure": {"cell": {"a": 4.645, "c": 3.279}, "sites": [["Mg", "2e", 0, 0.5, 0.5], ["Ag", "1a", 0, 0, 0], ["Zn", "1c", 0.5, 0.5, 0]], "relaxed_in": "r²SCAN", "before_relaxation": {"source": "a calculated one from the Alexandria database", "space_group": "Cmmm", "cell": {"a": 6.616, "b": 6.903, "c": 3.193}, "sites": [["Mg", "4e", 0.25, 0.25, 0], ["Ag", "2c", 0.5, 0, 0.5], ["Zn", "2d", 0, 0, 0.5]]}}, "values": {"formation_energy_eV_per_atom": -0.143, "energy_above_hull_meV_per_atom": 32, "cohesive_energy_eV_per_atom": 2.08, "band_gap_eV": 0.0, "states_at_fermi_level_per_eV_per_atom": 0.26, "unenhanced_sommerfeld_coefficient_mJ_per_K2_per_mol_of_atoms": 0.62, "density_g_per_cm3": 5.21, "volume_Å3_per_atom": 17.69, "magnetic_order": "none", "dimensions_of_bonding": 3, "is_polar": false, "nearest_neighbours_Å": {"Mg–Ag": 2.84, "Mg–Zn": 2.84}, "neighbours": {"Mg": "4 Ag at 2.84 Å, 4 Zn at 2.84 Å and 6 Mg at 3.28 Å", "Ag": "8 Mg at 2.84 Å, 2 Ag at 3.28 Å and 4 Zn at 3.28 Å", "Zn": "8 Mg at 2.84 Å, 2 Zn at 3.28 Å and 4 Ag at 3.28 Å"}, "lowest_mixture_of_other_formulas": [{"formula": "Mg2Ag", "space_group": "Fd-3m", "share_of_atoms": 0.375, "formation_energy_eV_per_atom": -0.16, "structure_is_from": "Alexandria"}, {"formula": "MgZn2", "space_group": "P6_3/mmc", "share_of_atoms": 0.375, "formation_energy_eV_per_atom": -0.165, "structure_is_from": "the Materials Project"}, {"formula": "MgAg", "space_group": "Pm-3m", "share_of_atoms": 0.25, "formation_energy_eV_per_atom": -0.211, "structure_is_from": "the Materials Project"}], "energy_above_that_mixture_meV_per_atom": 32}, "notes_on_the_results": {"notes": ["DFT reaches this structure both by itself and after a learned potential has taken the relaxation's first steps. No distortion of lower symmetry was looked for, except any that an order of spins or orbitals brings, so the crystal may be unstable against one.", "The crystal's relaxation began in space group Cmmm with 4 atoms in the primitive cell, and ended within 0.03 Å of the higher symmetry of space group P4/mmm.", "Another structure of this formula, one from Alexandria in space group Pmmm, lies 2 meV per atom above the crystal, which counts as a tie, and has nearly the same volume.", "No lower state came from starting with parallel spins."]}, "run_times": {"relaxation_and_ground_state": ["The learned potential PET-MAD, first guess at the structure, which DFT may not use (4 atoms): 11 s on 4 vCPUs (AMD EPYC).", "r²SCAN single point, 5 runs (4 atoms): from 5 s (448 k-points, light settings) to 9 s (128 k-points, spin-polarised) on 4 vCPUs, summing to 37 s.", "r²SCAN relaxation, 5 runs (4 atoms): from 9 s (512 k-points, 2 steps) to 15 s (512 k-points, 7 steps) on 4 vCPUs (Intel Xeon), summing to 56 s.", "r²SCAN relaxation (4 atoms, 2,744 k-points, 4 steps): 15 s on 16 vCPUs (AMD EPYC).", "r²SCAN single point with band energies (4 atoms, 600 k-points, bands at 443 k-points): 12 s on 4 vCPUs (AMD EPYC).", "Together these used 12 vCPU-minutes."]}}